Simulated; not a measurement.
{"material": "amorphous SiO₂/largely crystalline HfO₂ with an oxide layer of 50% Dy and 50% Gd, at 3.6×10¹⁴ cations/cm²", "family": "thinner and thicker dipole layers between amorphous silica and largely crystalline hafnia", "design": {"dopant": "Dy", "codopant": "Gd", "share": 50, "cations": 4}, "added_cations_1e14_per_cm2": {"Dy": 1.81, "Gd": 1.81}, "method": "Learned potentials made this structure. NEP89 quenched the two films, and PET-MAD relaxed them, and then, with every mass set to 25 u, melted the middle of the stack at 5000 K, held it at 3200 K for 4.5 ps, cooled it to 1400 K in 9 ps and then to 100 K, and relaxed it. r²SCAN in VASP at 420 eV (PAW, Γ point, dipole correction) then relaxed it for up to 12 steps, towards 0.12 eV/Å. Atoms tagged 0 stayed where the potentials put them, and those tagged 2 moved as one body. A threshold shift is the vacuum step of a blank, which is the same stack with a layer of HfO₂, less this stack's. The learned potential is poor for open 4f shells, so it melted Y in place of Dy, and only the DFT relaxation tells the two apart. There Dy is trivalent, with its 4f electrons held in the core, so their levels are left out of the gap. The learned potential is poor for open 4f shells, so it melted Y in place of Gd, and only the DFT relaxation tells the two apart. There Gd is trivalent, with its 4f electrons held in the core, so their levels are left out of the gap. Our DFT code has no PAW file of Eu, Gd or Yb with 4f in the core, so VASP calculated these cells. The undoped ones are our DFT code's. The blank's layer has as many cations as this one. What HSE06 adds to the blank is taken from a blank with eight. No cell was tested for whether bonds still join the silica to the hafnia.", "check_against_measurements": "At this dose the method failed its check. With La, Al and Y, mean shifts from the blank were 0.165 V off, where predicting no shift gives 0.166, though the three came out in the measured order. From the stack with no layer, which wasn't the check's zero, they were 0.05 V off. The measured values were interpolated or scaled from other doses, and the other elements and quantities are unchecked at this one. Measured with Dy alone, in other stacks: about −0.25 V from a 1 nm cap, of which an unknown share reached the interface (Van Elshocht et al., Journal of Vacuum Science and Technology B 27, 209, 2009). Measured with Gd alone, in other stacks: about −0.35 V from a cap of unknown dose, though +0.11 V without the gate's silicon overlayer (Caraveo-Frescas et al., Applied Physics Letters, 2012).", "limits": "There is no silicon channel, gate metal or fixed charge, and the layer was put at the interface by hand. The potentials have no explicit long-range electrostatics. PET-MAD's energies favour large dipoles more than r²SCAN's do, so it probably exaggerates differences between layers. The slab's free faces can set its gap. The melt's height is fixed by an assumed volume for each oxide, which the added thickness mostly repeats.", "note": "This is one small glass. Its step scatters from glass to glass by 0.6 to 1.2 V, depending on the layer, so only the mean of many is a prediction. A state's shares are of its weight inside VASP's PAW spheres, and another division would give other shares.", "caution": "Some of these results are doubtful; see the notes after them.", "zero_of_the_shifts": "The blank only adds HfO₂ to HfO₂, which should shift nothing, yet its vacuum step lies 0.21 ± 0.05 V from that of the stack with no layer, for an unknown cause. So the zero of these shifts is unsure by about that much, and those from the blank were mostly more negative than the measured ones.", "threshold_shift_of_all_cells_V": {"mean": -0.305, "standard_error": 0.072, "cells": 127, "mean_from_the_stack_with_no_layer": -0.09}, "r2SCAN": {"vacuum_step_hafnia_less_silica_eV": -2.403, "slab_gap_eV": 3.481, "highest_filled_state_shares": {"O": 0.94, "Si": 0.01, "Hf": 0.0, "Dy": 0.01, "Gd": 0.05}, "lowest_empty_state_shares": {"O": 0.16, "Si": 0.0, "Hf": 0.84, "Dy": 0.0, "Gd": 0.0}, "threshold_shift_V": 1.006, "largest_force_left_eV_per_angstrom": 0.103, "dopants": {"Dy": {"effective_coordination_number": 4.73, "oxygen_bond_angstrom": 2.279, "share_of_its_oxygens_on_Si": 0.58, "share_of_its_oxygens_on_Hf": 0.5}, "Gd": {"effective_coordination_number": 5.52, "oxygen_bond_angstrom": 2.304, "share_of_its_oxygens_on_Si": 0.75, "share_of_its_oxygens_on_Hf": 0.42}}, "Si_O_Si_bridges": 40, "oxygens_on_one_Si": 16, "O_O_bonds": 0}, "structure_from_the_learned_potentials": {"cell_angstrom": [10.5, 10.5, 28.0], "elements": "O Si Si Si O O O Si O O O Si Si O Si O Si Si Si O Si O O Si O O O Si Si O O O O O Si O O Si O O Si O O O O Si O O Si O O O O Si O Si O O O Si Si O O Si O O O O O O O O O O O O O O O Hf O O O Hf O O O Hf O O Hf O Hf O O O O Hf O O O Hf O O Hf O O Hf Hf Hf O O O Hf O Hf O O O O O Hf Hf Hf Hf O O O Hf Hf O O Hf O O O Hf Hf Hf O Hf O O O Dy Gd O O Gd O O O O Dy", "tags": "0011110000011011100100011010011000111010011111001101010011111000110111101221211111121212122121112112222112212112212122121212211112221222112122211111111111", "positions_angstrom": [[3.377, 3.662, 6.14], [4.443, 4.417, 7.124], [7.252, 6.69, 9.249], [5.254, 3.452, 12.733], [7.458, 7.017, 12.992], [0.869, 7.566, 16.384], [4.053, 10.207, 8.589], [3.452, 9.07, 7.586], [10.32, 10.194, 5.954], [0.429, 7.787, 7.237], [9.6, 4.135, 7.452], [3.872, 7.15, 11.365], [4.748, 9.807, 10.099], [0.727, 4.237, 5.496], [3.62, 2.04, 14.823], [4.151, 10.498, 11.411], [0.86, 8.164, 11.595], [1.226, 7.245, 8.585], [0.24, 4.218, 8.57], [5.075, 1.545, 15.43], [5.361, 7.169, 7.068], [0.87, 9.965, 8.409], [9.397, 2.346, 5.463], [8.745, 8.054, 12.873], [0.847, 1.307, 10.147], [4.699, 8.564, 6.682], [8.573, 4.696, 12.516], [9.644, 3.925, 5.865], [10.428, 0.563, 9.084], [2.366, 7.59, 11.906], [9.06, 10.458, 9.738], [4.219, 6.012, 7.001], [7.773, 5.666, 8.096], [6.551, 6.678, 6.076], [0.905, 2.754, 10.89], [4.868, 3.37, 11.167], [10.338, 3.69, 10.033], [0.819, 9.331, 6.909], [5.928, 4.965, 12.955], [2.749, 7.837, 8.424], [1.814, 3.294, 6.343], [8.182, 7.966, 9.614], [6.404, 2.428, 13.161], [10.401, 0.191, 15.963], [1.993, 3.967, 18.44], [2.406, 7.257, 16.052], [6.019, 4.172, 6.731], [0.948, 5.666, 8.682], [7.922, 9.441, 10.293], [6.407, 9.953, 10.01], [9.992, 1.498, 7.83], [7.024, 5.838, 10.628], [1.41, 1.772, 5.933], [3.758, 4.121, 10.239], [2.364, 9.515, 6.458], [7.235, 5.285, 6.586], [4.734, 7.457, 12.689], [2.345, 3.468, 10.648], [0.689, 7.904, 9.997], [9.342, 4.414, 13.942], [7.259, 5.581, 12.21], [4.112, 3.984, 8.649], [5.928, 7.349, 8.596], [10.37, 1.303, 6.249], [0.514, 2.464, 12.398], [8.531, 5.269, 15.083], [1.483, 3.366, 7.941], [8.233, 9.261, 11.9], [4.4, 8.226, 10.308], [0.394, 4.746, 14.098], [3.791, 5.687, 10.701], [8.346, 4.826, 5.47], [8.376, 3.912, 18.698], [3.404, 5.32, 20.72], [10.402, 0.069, 20.716], [7.172, 3.326, 16.544], [6.902, 7.848, 20.529], [5.275, 1.508, 18.804], [2.622, 0.93, 14.173], [3.25, 9.184, 18.685], [5.097, 6.521, 18.98], [1.65, 1.323, 18.939], [9.29, 9.177, 17.76], [10.403, 3.846, 22.105], [1.667, 6.539, 18.979], [8.652, 2.553, 22.477], [6.477, 6.25, 16.791], [1.653, 1.183, 20.999], [8.296, 0.436, 14.309], [5.152, 7.805, 22.485], [3.404, 3.845, 22.102], [9.116, 2.84, 14.387], [5.155, 1.182, 20.999], [6.831, 8.683, 16.431], [10.226, 5.308, 17.422], [8.776, 1.207, 18.884], [3.402, 2.594, 20.516], [8.095, 5.119, 16.984], [5.338, 9.238, 18.46], [1.657, 4.993, 22.536], [3.403, 0.067, 20.713], [8.653, 6.438, 21.016], [1.652, 2.552, 22.47], [7.21, 0.763, 16.703], [0.004, 7.522, 18.203], [8.653, 10.249, 22.533], [10.404, 5.322, 20.724], [8.584, 9.662, 15.852], [10.402, 9.102, 22.112], [5.368, 10.277, 16.568], [3.07, 7.711, 14.701], [5.153, 2.551, 22.471], [10.396, 2.598, 20.518], [6.629, 7.658, 18.276], [5.154, 4.992, 22.535], [0.034, 0.431, 17.941], [10.394, 7.849, 20.53], [8.65, 7.806, 22.491], [0.004, 2.518, 17.221], [6.902, 2.596, 20.517], [1.242, 9.258, 18.522], [8.652, 1.186, 21.002], [7.132, 2.275, 18.308], [5.155, 6.434, 21.013], [6.904, 3.845, 22.104], [4.546, 3.94, 18.073], [3.403, 7.748, 17.307], [10.069, 7.376, 12.23], [7.289, 2.035, 14.87], [3.403, 9.101, 22.108], [6.905, 5.321, 20.721], [1.654, 10.248, 22.53], [10.435, 3.711, 18.726], [5.152, 10.248, 22.531], [1.65, 7.806, 22.483], [8.655, 4.994, 22.537], [3.424, 5.529, 18.253], [3.388, 2.311, 18.172], [6.903, 9.1, 22.111], [3.499, 0.212, 17.398], [1.653, 6.435, 21.013], [6.904, 0.068, 20.716], [3.401, 7.846, 20.528], [8.504, 6.754, 18.68], [5.499, 7.338, 14.672], [3.313, 9.53, 13.177], [3.984, 3.252, 13.754], [0.948, 9.601, 12.405], [1.164, 4.136, 15.936], [9.038, 8.43, 14.4], [2.74, 5.639, 16.304], [2.836, 2.658, 16.131], [4.989, 9.429, 14.817], [0.091, 0.859, 13.693]]}, "structure_after_r2SCAN": {"cell_angstrom": [10.5, 10.5, 28.0], "elements": "O Si Si Si O O O Si O O O Si Si O Si O Si Si Si O Si O O Si O O O Si Si O O O O O Si O O Si O O Si O O O O Si O O Si O O O O Si O Si O O O Si Si O O Si O O O O O O O O O O O O O O O Hf O O O Hf O O O Hf O O Hf O Hf O O O O Hf O O O Hf O O Hf O O Hf Hf Hf O O O Hf O Hf O O O O O Hf Hf Hf Hf O O O Hf Hf O O Hf O O O Hf Hf Hf O Hf O O O Dy Gd O O Gd O O O O Dy", "tags": "0011110000011011100100011010011000111010011111001101010011111000110111101221211111121212122121112112222112212112212122121212211112221222112122211111111111", "positions_angstrom": [[3.377, 3.662, 6.14], [4.443, 4.417, 7.124], [7.259, 6.701, 9.229], [5.33, 3.437, 12.645], [7.501, 6.999, 12.968], [0.963, 7.566, 16.19], [4.053, 10.207, 8.589], [3.452, 9.07, 7.586], [10.32, 10.194, 5.954], [0.429, 7.787, 7.237], [9.6, 4.135, 7.452], [3.903, 7.134, 11.309], [4.78, 9.854, 10.063], [0.727, 4.237, 5.496], [3.702, 2.016, 14.696], [4.217, 10.624, 11.342], [0.898, 8.109, 11.572], [1.226, 7.245, 8.585], [0.24, 4.218, 8.57], [5.164, 1.553, 15.306], [5.361, 7.169, 7.068], [0.87, 9.965, 8.409], [9.397, 2.346, 5.463], [8.784, 8.032, 12.826], [0.849, 1.306, 10.151], [4.699, 8.564, 6.682], [8.596, 4.691, 12.366], [9.644, 3.925, 5.865], [10.428, 0.563, 9.084], [2.396, 7.527, 11.875], [9.069, 10.464, 9.742], [4.219, 6.012, 7.001], [7.773, 5.666, 8.096], [6.551, 6.678, 6.076], [0.945, 2.758, 10.88], [4.939, 3.386, 11.09], [10.362, 3.687, 10.041], [0.819, 9.331, 6.909], [5.982, 4.94, 12.935], [2.749, 7.837, 8.424], [1.814, 3.294, 6.343], [8.203, 7.964, 9.592], [6.494, 2.414, 13.038], [10.507, 0.191, 15.815], [2.096, 3.954, 18.283], [2.494, 7.219, 15.868], [6.019, 4.172, 6.731], [0.948, 5.666, 8.682], [7.942, 9.435, 10.268], [6.434, 9.944, 9.979], [9.992, 1.498, 7.83], [6.981, 5.868, 10.6], [1.41, 1.772, 5.933], [3.782, 4.12, 10.217], [2.364, 9.515, 6.458], [7.235, 5.285, 6.586], [4.831, 7.4, 12.591], [2.384, 3.464, 10.648], [0.688, 7.906, 9.984], [9.428, 4.469, 13.757], [7.271, 5.586, 12.156], [4.112, 3.984, 8.649], [5.928, 7.349, 8.596], [10.37, 1.303, 6.249], [0.598, 2.473, 12.401], [8.65, 5.336, 14.917], [1.483, 3.366, 7.941], [8.254, 9.238, 11.872], [4.368, 8.295, 10.316], [0.473, 4.848, 13.829], [3.817, 5.692, 10.626], [8.346, 4.826, 5.47], [8.483, 3.92, 18.498], [3.504, 5.309, 20.478], [10.502, 0.058, 20.475], [7.266, 3.362, 16.355], [7.002, 7.836, 20.288], [5.388, 1.492, 18.566], [2.694, 0.908, 14.066], [3.34, 9.158, 18.471], [5.196, 6.5, 18.76], [1.762, 1.3, 18.73], [9.398, 9.182, 17.592], [10.503, 3.835, 21.864], [1.753, 6.53, 18.759], [8.752, 2.541, 22.236], [6.573, 6.28, 16.585], [1.753, 1.172, 20.758], [8.437, 0.47, 14.166], [5.252, 7.794, 22.244], [3.504, 3.834, 21.861], [9.217, 2.923, 14.305], [5.255, 1.171, 20.758], [6.933, 8.734, 16.302], [10.322, 5.304, 17.21], [8.854, 1.198, 18.676], [3.502, 2.582, 20.275], [8.186, 5.139, 16.791], [5.404, 9.213, 18.287], [1.757, 4.981, 22.295], [3.503, 0.056, 20.472], [8.753, 6.427, 20.775], [1.752, 2.541, 22.229], [7.32, 0.8, 16.518], [0.106, 7.527, 17.988], [8.753, 10.238, 22.292], [10.504, 5.311, 20.483], [8.664, 9.711, 15.724], [10.502, 9.091, 21.871], [5.473, 10.311, 16.435], [3.197, 7.682, 14.544], [5.253, 2.54, 22.23], [10.496, 2.586, 20.277], [6.717, 7.661, 18.076], [5.254, 4.98, 22.294], [0.139, 0.428, 17.772], [10.494, 7.838, 20.289], [8.75, 7.795, 22.25], [0.093, 2.51, 17.065], [7.002, 2.584, 20.276], [1.342, 9.246, 18.32], [8.752, 1.174, 20.761], [7.239, 2.301, 18.099], [5.255, 6.423, 20.772], [7.004, 3.833, 21.863], [4.638, 3.924, 17.848], [3.497, 7.701, 17.119], [10.1, 7.336, 12.201], [7.421, 2.06, 14.712], [3.503, 9.089, 21.867], [7.005, 5.309, 20.48], [1.754, 10.236, 22.289], [10.54, 3.75, 18.519], [5.252, 10.236, 22.29], [1.75, 7.795, 22.242], [8.755, 4.982, 22.296], [3.514, 5.497, 18.046], [3.481, 2.303, 17.973], [7.003, 9.089, 21.87], [3.589, 0.199, 17.216], [1.753, 6.424, 20.772], [7.004, 0.056, 20.475], [3.501, 7.834, 20.287], [8.594, 6.751, 18.46], [5.57, 7.349, 14.578], [3.412, 9.533, 13.053], [4.044, 3.22, 13.631], [0.997, 9.561, 12.344], [1.195, 4.097, 15.666], [9.104, 8.437, 14.337], [2.791, 5.598, 16.115], [2.908, 2.644, 15.986], [5.078, 9.444, 14.708], [0.199, 0.78, 13.565]]}, "notes_on_the_results": {"known_limit": "Where our DFT code holds a lanthanide's 4f shell in the core, it uses pslibrary's PAW files with an added f projector. That projector was set by agreement with VASP, so a repeat in VASP isn't wholly independent. "}, "run_times": ["melt and quench of 2 cells with the learned potential PET-MAD, 64 runs (154 atoms): 1,922 to 4,210 s each on 4 vCPUs (AMD EPYC, Intel Xeon).", "r²SCAN relaxation in VASP, 128 runs (154 atoms): 624 to 10,352 s each on 16 vCPUs (AMD EPYC, Intel Xeon).", "HSE06 single point in VASP, 4 runs (154 atoms): 999 to 1,909 s each on 16 vCPUs (AMD EPYC, Intel Xeon)."]}